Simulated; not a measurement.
{"material": "amorphous SiO₂/largely crystalline HfO₂ with an oxide layer of 75% Mo and 25% Ge", "family": "dipole layers between amorphous silica and largely crystalline hafnia", "design": {"dopant": "Ge", "codopant": "Mo", "share": 75}, "added_cations_1e14_per_cm2": {"Ge": 1.81, "Mo": 5.44}, "method": "Learned potentials made this structure. NEP89 quenched the two films, and PET-MAD relaxed them, and then, with every mass set to 25 u, melted the middle of the stack at 5000 K, held it at 3200 K for 4.5 ps, cooled it to 1400 K in 9 ps and then to 100 K, and relaxed it. r²SCAN at 500 eV (PAW, Γ point, dipole correction) then relaxed it for up to 12 steps, towards 0.12 eV/Å. Atoms tagged 0 stayed where the potentials put them, and those tagged 2 moved as one body. The undoped stacks' and crystalline oxides' values were calculated beforehand in the DFT code, with the same PAW files. A threshold shift is the vacuum step of a blank, which is the same stack with a layer of HfO₂, less this stack's.", "check_against_measurements": "This method missed its check: for six elements, differences between mean shifts were 0.32 V off, where 0.25 was allowed and predicting no change gives 0.44. That supports a large change's direction, and not its size. The other quantities are unchecked. No measured shift was compared for Ge. No measured shift was compared for Mo.", "limits": "There is no silicon channel, gate metal or fixed charge, and the layer was put at the interface by hand. The potentials have no explicit long-range electrostatics. PET-MAD's energies favour large dipoles more than r²SCAN's do, so it probably exaggerates differences between layers. The slab's free faces can set its gap. The melt's height is fixed by an assumed volume for each oxide, which the added thickness mostly repeats.", "note": "This is one small glass. Its step scatters from glass to glass by 0.6 to 1.2 V, depending on the layer, so only the mean of many is a prediction. A state's shares are as the DFT code divides it among the atoms, and another division would give other shares.", "zero_of_the_shifts": "The blank only adds HfO₂ to HfO₂, which should shift nothing, yet its vacuum step lies 0.26 ± 0.05 V from that of the stack with no layer, for an unknown cause. So the zero of these shifts is unsure by about that much, and those from the blank were mostly more negative than the measured ones. This layer's mean shift is negative from the blank and positive from the stack with no layer, so the calculation doesn't show which way it moves a threshold.", "threshold_shift_of_all_cells_V": {"mean": -0.179, "standard_error": 0.084, "cells": 123, "mean_from_the_stack_with_no_layer": 0.086}, "r2SCAN": {"vacuum_step_hafnia_less_silica_eV": -0.691, "slab_gap_eV": 1.828, "highest_filled_state_shares": {"O": 0.94, "Si": 0.0, "Hf": 0.06, "Ge": 0.0, "Mo": 0.0}, "lowest_empty_state_shares": {"O": 0.38, "Si": 0.0, "Hf": 0.04, "Ge": 0.0, "Mo": 0.58}, "threshold_shift_V": -0.81, "largest_force_left_eV_per_angstrom": 0.088, "dopants": {"Ge": {"effective_coordination_number": 3.93, "oxygen_bond_angstrom": 1.732, "share_of_its_oxygens_on_Si": 0.38, "share_of_its_oxygens_on_Hf": 0.5}, "Mo": {"effective_coordination_number": 4.04, "oxygen_bond_angstrom": 1.792, "share_of_its_oxygens_on_Si": 0.08, "share_of_its_oxygens_on_Hf": 0.54}}, "Si_O_Si_bridges": 45, "oxygens_on_one_Si": 6, "O_O_bonds": 0}, "structure_from_the_learned_potentials": {"cell_angstrom": [10.5, 10.5, 30.0], "elements": "O Si O O O O Si O O O Si O O O Si O O Si O Si O Si O O O Si O Si Si O Si Si O O O O Si O O O O O Si O O O O O Si Si Si Si O O O O O O O O Si O O Si Si Si O O Si O Si O O Hf O Hf Hf Hf Hf O Hf O Hf Hf O O Hf O Hf O Hf O Hf O O Hf O O O Hf O Hf O O O O O O O O O O Hf O O O O O O O O O O O Hf Hf Hf O Hf O O Hf O O O O Hf O Hf O Hf O O O O O O Ge O O O Mo Mo O O Mo O O Mo Ge O O O O O Mo O Mo O O O O O O", "tags": "010100001001101001000101011101000010001111011110110101011011111010010011112211221221121212112222111112212221122121222111122212211112121112222121111111111111111111111111111111", "positions_angstrom": [[2.121, 7.28, 5.041], [5.811, 8.537, 9.723], [10.264, 1.556, 7.776], [3.467, 2.84, 11.365], [2.691, 8.242, 7.53], [8.355, 8.876, 6.596], [4.831, 10.38, 5.925], [0.05, 10.174, 5.815], [6.622, 9.753, 10.359], [6.27, 8.581, 8.163], [0.687, 0.964, 6.552], [9.999, 4.987, 15.656], [0.987, 2.687, 10.035], [10.127, 7.461, 5.412], [0.944, 6.364, 10.696], [0.096, 8.623, 7.828], [5.405, 4.219, 6.191], [6.104, 5.553, 9.834], [1.073, 3.748, 7.381], [0.381, 2.865, 8.535], [3.674, 9.359, 5.346], [9.114, 4.588, 9.955], [3.021, 3.514, 5.518], [8.36, 7.656, 12.656], [0.8, 4.905, 5.057], [2.679, 4.114, 12.0], [8.296, 0.572, 17.504], [4.192, 1.478, 10.968], [0.868, 6.426, 5.625], [5.347, 4.666, 10.947], [1.425, 3.586, 5.806], [3.498, 0.993, 8.147], [4.831, 1.484, 5.451], [4.603, 10.494, 7.517], [9.707, 9.476, 11.369], [6.742, 6.724, 6.434], [9.913, 8.779, 6.366], [4.023, 2.496, 7.749], [3.357, 0.861, 9.72], [9.451, 3.811, 11.361], [5.756, 1.747, 10.545], [3.774, 4.754, 13.006], [6.857, 8.356, 6.677], [2.105, 5.275, 11.006], [10.134, 5.838, 9.908], [9.47, 3.647, 8.735], [6.28, 7.097, 10.31], [1.055, 6.288, 7.243], [0.256, 2.856, 11.53], [5.357, 4.561, 12.584], [1.317, 7.613, 8.133], [9.837, 8.257, 12.427], [0.813, 2.128, 5.402], [0.358, 7.087, 12.002], [2.126, 0.716, 7.295], [4.225, 0.316, 12.094], [10.336, 1.407, 12.08], [6.137, 9.443, 5.681], [8.475, 1.056, 10.106], [1.593, 7.437, 9.694], [4.214, 9.181, 12.038], [7.688, 0.628, 12.283], [1.308, 3.475, 12.6], [5.452, 5.758, 6.804], [6.995, 0.749, 10.778], [3.242, 7.932, 6.013], [4.287, 6.706, 6.197], [4.326, 8.709, 10.453], [4.372, 2.923, 6.206], [5.309, 5.519, 8.411], [9.156, 0.486, 11.515], [9.536, 4.613, 18.304], [2.448, 1.124, 20.081], [8.051, 0.445, 19.571], [2.553, 3.446, 22.938], [4.303, 4.86, 23.424], [6.723, 2.735, 15.076], [2.76, 3.203, 20.813], [4.302, 10.108, 23.437], [6.057, 5.972, 23.144], [5.882, 3.507, 20.839], [9.552, 3.442, 22.942], [0.802, 4.858, 23.424], [2.298, 9.382, 20.284], [3.639, 9.436, 15.528], [2.552, 0.72, 23.141], [0.885, 5.407, 19.429], [4.302, 8.734, 24.909], [9.628, 8.296, 20.88], [7.799, 3.485, 24.896], [0.202, 8.559, 17.803], [6.104, 9.992, 19.339], [9.554, 2.192, 24.526], [2.552, 8.694, 22.954], [4.299, 3.488, 24.895], [0.804, 10.106, 23.437], [4.682, 6.744, 16.823], [4.313, 0.846, 17.649], [2.849, 5.644, 19.027], [0.766, 1.556, 18.841], [0.654, 9.746, 21.32], [7.805, 4.858, 23.427], [0.802, 6.292, 24.955], [4.428, 2.099, 21.549], [4.303, 1.049, 24.954], [6.05, 3.448, 22.94], [6.05, 8.696, 22.954], [1.44, 3.386, 19.162], [7.499, 7.391, 20.456], [0.803, 1.048, 24.956], [0.806, 3.487, 24.895], [3.568, 8.901, 18.378], [2.553, 7.439, 24.533], [4.18, 4.778, 21.3], [7.808, 6.292, 24.958], [9.552, 0.715, 23.146], [6.055, 0.72, 23.143], [1.067, 7.811, 19.711], [8.538, 10.315, 14.698], [6.651, 1.883, 19.973], [4.465, 7.473, 20.465], [9.554, 5.97, 23.14], [9.551, 8.692, 22.952], [4.303, 6.293, 24.953], [6.013, 8.682, 20.853], [7.801, 10.106, 23.439], [6.053, 2.196, 24.524], [2.301, 4.481, 16.102], [4.674, 1.054, 19.789], [1.264, 10.114, 18.513], [9.719, 6.349, 20.235], [2.554, 2.197, 24.523], [4.22, 9.938, 21.146], [2.552, 5.972, 23.139], [0.826, 6.597, 17.447], [5.869, 5.18, 19.409], [7.953, 5.647, 19.542], [7.803, 1.047, 24.959], [9.554, 7.438, 24.533], [0.803, 8.734, 24.909], [6.055, 7.441, 24.535], [1.229, 4.734, 21.248], [7.798, 8.732, 24.911], [7.894, 9.828, 21.302], [1.742, 6.801, 14.627], [4.29, 3.043, 19.387], [2.902, 8.73, 12.897], [6.739, 7.451, 13.204], [7.43, 6.322, 17.578], [9.274, 9.219, 19.174], [9.66, 1.545, 19.856], [1.78, 9.281, 14.395], [6.236, 6.33, 16.272], [7.596, 4.993, 9.75], [6.265, 5.81, 13.045], [9.246, 3.526, 16.705], [1.166, 9.055, 16.085], [1.801, 0.432, 14.188], [7.802, 9.979, 16.174], [4.311, 5.882, 19.84], [8.675, 2.985, 14.985], [8.952, 8.634, 16.69], [7.66, 4.513, 21.152], [5.544, 8.627, 12.814], [6.901, 7.478, 14.966], [4.45, 9.677, 17.068], [7.6, 3.206, 17.218], [1.191, 5.722, 15.852], [6.085, 4.665, 15.679], [0.102, 8.88, 13.714], [10.437, 2.263, 17.044], [6.155, 9.039, 16.821], [5.94, 3.228, 13.294], [6.378, 0.924, 15.639]]}, "structure_after_r2SCAN": {"cell_angstrom": [10.5, 10.5, 30.0], "elements": "O Si O O O O Si O O O Si O O O Si O O Si O Si O Si O O O Si O Si Si O Si Si O O O O Si O O O O O Si O O O O O Si Si Si Si O O O O O O O O Si O O Si Si Si O O Si O Si O O Hf O Hf Hf Hf Hf O Hf O Hf Hf O O Hf O Hf O Hf O Hf O O Hf O O O Hf O Hf O O O O O O O O O O Hf O O O O O O O O O O O Hf Hf Hf O Hf O O Hf O O O O Hf O Hf O Hf O O O O O O Ge O O O Mo Mo O O Mo O O Mo Ge O O O O O Mo O Mo O O O O O O", "tags": "010100001001101001000101011101000010001111011110110101011011111010010011112211221221121212112222111112212221122121222111122212211112121112222121111111111111111111111111111111", "positions_angstrom": [[2.121, 7.28, 5.041], [5.862, 8.598, 9.734], [10.264, 1.556, 7.776], [3.55, 2.95, 11.296], [2.691, 8.242, 7.53], [8.355, 8.876, 6.596], [4.831, 10.38, 5.925], [0.05, 10.174, 5.815], [6.7, 9.842, 10.269], [6.27, 8.581, 8.163], [0.687, 0.964, 6.552], [10.301, 5.42, 15.707], [1.004, 2.678, 10.025], [10.127, 7.461, 5.412], [0.948, 6.407, 10.72], [0.096, 8.623, 7.828], [5.405, 4.219, 6.191], [6.129, 5.61, 9.831], [1.073, 3.748, 7.381], [0.381, 2.865, 8.535], [3.674, 9.359, 5.346], [9.126, 4.607, 9.983], [3.021, 3.514, 5.518], [8.506, 7.735, 12.883], [0.8, 4.905, 5.057], [2.722, 4.173, 11.966], [8.489, 1.052, 17.621], [4.278, 1.582, 10.93], [0.868, 6.426, 5.625], [5.384, 4.816, 11.017], [1.425, 3.586, 5.806], [3.498, 0.993, 8.147], [4.831, 1.484, 5.451], [4.603, 10.494, 7.517], [9.763, 9.489, 11.418], [6.742, 6.724, 6.434], [9.913, 8.779, 6.366], [4.023, 2.496, 7.749], [3.422, 0.901, 9.727], [9.487, 3.805, 11.367], [5.853, 1.831, 10.521], [3.756, 4.857, 13.006], [6.857, 8.356, 6.677], [2.112, 5.309, 10.969], [10.104, 5.894, 9.983], [9.5, 3.691, 8.747], [6.35, 7.155, 10.283], [1.055, 6.288, 7.243], [0.305, 2.864, 11.53], [5.361, 4.801, 12.654], [1.317, 7.613, 8.133], [9.971, 8.327, 12.526], [0.813, 2.128, 5.402], [0.446, 7.13, 12.065], [2.126, 0.716, 7.295], [4.309, 0.472, 12.096], [10.402, 1.423, 12.115], [6.137, 9.443, 5.681], [8.58, 1.104, 10.13], [1.578, 7.471, 9.698], [4.348, 9.342, 12.093], [7.739, 0.629, 12.278], [1.376, 3.494, 12.569], [5.452, 5.758, 6.804], [7.081, 0.811, 10.761], [3.242, 7.932, 6.013], [4.287, 6.706, 6.197], [4.414, 8.792, 10.529], [4.372, 2.923, 6.206], [5.309, 5.519, 8.411], [9.222, 0.506, 11.546], [9.694, 5.068, 18.355], [2.596, 1.57, 20.128], [8.207, 0.912, 19.678], [2.699, 3.92, 23.044], [4.45, 5.335, 23.53], [6.846, 3.227, 15.242], [2.907, 3.634, 20.93], [4.449, 10.582, 23.543], [6.204, 6.447, 23.25], [6.036, 3.953, 20.947], [9.698, 3.917, 23.048], [0.949, 5.332, 23.53], [2.419, 9.895, 20.391], [3.757, 9.774, 15.674], [2.699, 1.195, 23.247], [1.044, 5.862, 19.564], [4.448, 9.208, 25.015], [9.779, 8.769, 20.99], [7.946, 3.959, 25.003], [0.317, 9.015, 17.91], [6.267, 10.451, 19.427], [9.7, 2.666, 24.632], [2.699, 9.168, 23.06], [4.446, 3.963, 25.001], [0.95, 10.58, 23.543], [4.812, 7.27, 17.144], [4.513, 1.264, 17.671], [2.991, 6.15, 19.159], [0.906, 2.045, 18.872], [0.786, 10.247, 21.424], [7.951, 5.332, 23.533], [0.949, 6.766, 25.061], [4.578, 2.54, 21.629], [4.45, 1.524, 25.06], [6.197, 3.922, 23.046], [6.197, 9.17, 23.06], [1.59, 3.852, 19.274], [7.66, 7.864, 20.56], [0.95, 1.522, 25.062], [0.952, 3.961, 25.001], [3.724, 9.392, 18.56], [2.7, 7.913, 24.639], [4.327, 5.223, 21.396], [7.955, 6.766, 25.064], [9.699, 1.189, 23.252], [6.202, 1.195, 23.25], [1.184, 8.322, 19.82], [8.913, 10.875, 14.871], [6.796, 2.346, 20.055], [4.71, 7.88, 20.59], [9.701, 6.445, 23.246], [9.698, 9.166, 23.059], [4.45, 6.768, 25.059], [6.166, 9.159, 20.965], [7.948, 10.58, 23.545], [6.2, 2.67, 24.631], [2.528, 4.88, 16.395], [4.827, 1.509, 19.844], [1.359, 10.59, 18.565], [9.875, 6.813, 20.322], [2.7, 2.671, 24.629], [4.366, 10.401, 21.232], [2.698, 6.447, 23.245], [0.984, 7.044, 17.584], [6.029, 5.611, 19.49], [8.098, 6.127, 19.672], [7.95, 1.521, 25.065], [9.701, 7.913, 24.639], [0.95, 9.208, 25.015], [6.201, 7.916, 24.641], [1.379, 5.201, 21.364], [7.945, 9.207, 25.017], [8.043, 10.306, 21.407], [2.14, 7.175, 14.846], [4.427, 3.498, 19.481], [3.098, 8.888, 13.024], [6.831, 7.682, 13.304], [7.599, 6.719, 17.662], [9.399, 9.684, 19.285], [9.826, 2.017, 19.916], [1.938, 9.511, 14.473], [6.293, 6.753, 16.473], [7.602, 4.99, 9.764], [6.155, 6.125, 13.105], [9.405, 4.032, 16.777], [1.262, 9.417, 16.147], [1.947, 0.644, 14.15], [8.014, 10.51, 16.251], [4.48, 6.318, 19.938], [8.762, 3.59, 15.036], [9.063, 9.087, 16.801], [7.803, 4.988, 21.262], [5.759, 8.923, 12.806], [6.883, 7.785, 15.062], [4.613, 10.066, 17.186], [7.747, 3.654, 17.278], [1.462, 6.136, 16.05], [6.036, 5.106, 15.874], [0.293, 8.994, 13.75], [10.583, 2.743, 17.076], [6.333, 9.513, 16.884], [6.037, 3.569, 13.444], [6.626, 1.361, 15.694]]}, "run_times": ["melt and quench of 2 cells with the learned potential PET-MAD, 64 runs (174 atoms): 3,781 to 7,024 s each on 4 vCPUs (AMD EPYC, Intel Xeon).", "r²SCAN relaxation, 128 runs (174 atoms): 132 to 1,080 s each on 16 vCPUs (AMD EPYC, Intel Xeon).", "HSE06 single point, 3 runs (174 atoms): 662 to 1,084 s each on 16 vCPUs (AMD EPYC, Intel Xeon)."]}